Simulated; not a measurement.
{"formula": "CrSbS2", "space_group": "Pc", "property": "magnetic ground state among collinear orders", "method": {"name": "r²SCAN+rVV10", "program": "dft", "known_error": "On metals of V to Ni other than oxides and halides in our tests, it told rightly whether a magnet has a net moment or is an antiferromagnet in 82 of 96, made strong magnets' net moments 14% too large on average, and gave moments to 13 of 22 that have no magnetic order. Its competing phases and elements may have used any of our builds. Put on one zero, their energies agreed within 0.13 meV per atom in nine of ten, but about one magnetic run in fifty ended in another state."}, "notes": ["The moments are spins alone, and a site's is that within a sphere whose radius is about 0.4 of its atom's shortest bond.", "A label such as S2 counts that element's sites, in the structure's order.", "The values with spin–orbit coupling rest on a further run, with no atom moved and the spins started along c. All the others leave it out.", "Plain r²SCAN's moments in the antiferromagnetic metals that we tested were about right where the measured ones are large, but 1 to 2 μB too high where those are about 2 μB or less. Plain r²SCAN also gives moments, small or large, to many metals that have no magnetic order.", "Without a U, r²SCAN+rVV10 can turn an insulating sulfide or selenide with moments into a metal, as r²SCAN did GaV₄S₈ in our tests, though most such metals had no gap in HSE06 either."], "caution": "Some of these results are doubtful; see the notes after them.", "structure": {"cell": {"a": 7.951, "b": 3.349, "c": 6.096, "beta": 96.03}, "sites": [["Cr", "2a", 0, 0.2409, 0], ["Sb", "2a", 0.4933, 0.4337, 0.7449], ["S", "2a", 0.1681, 0.2677, 0.6961], ["S", "2a", 0.8335, 0.267, 0.3037]], "relaxed_in": "r²SCAN+rVV10", "starting_structure": "a calculated one from the Alexandria database"}, "values": {"magnetic_order": "antiferromagnetic", "kind_of_order_is_decided_in_this_method": true, "net_moment_μB_per_formula_unit": 0.0, "site_moments_μB": {"Cr": [2.61, -2.61], "S2": [0.04, -0.04], "S1": [0.04, -0.04]}, "with_spin_orbit": {"sizes_of_spin_moments_μB": {"Cr": 2.61}}, "without_it_on_the_same_k_points": {"sizes_of_spin_moments_μB": {"Cr": 2.61}}}, "ground_state": {"method": "r²SCAN+rVV10", "program": "dft", "energy_above_hull_meV_per_atom": 40}, "notes_on_the_results": {"notes": ["By their coarse meshes of k-points, the list's energies can be several meV off.", "The runs in the list of orders had another structure, spin state or filling of the orbitals than the ground state, so their energies don't measure the coupling of its spins.", "The crystal's relaxation began in space group P3m1 with 4 atoms in the primitive cell, and didn't keep that symmetry.", "Spins are opposed in all of the Cr–Cr pairs at 3.35 Å and in all at 3.45 Å. The spins form (110) layers 1.6 Å apart, two up and two down.", "This is the lowest state found from 13 collinear starts. The list's distances and energies, per Cr, are from rougher runs with fewer k-points, on one structure from earlier in the search, far from the final one. With the two compared states relaxed and with the full k-points, this state lies 26 meV per Cr below parallel spins. The order that is lowest in the list ends 108 meV per Cr above this one. It seems to lack the change of structure that this one has. So that difference may be no coupling of the spins, and the pattern of the opposed spins is in doubt.", "This order ends lower than in the list, after a relaxation that strains the crystal by up to 6.3% and shifts atoms by up to 2.40 Å.", "Parallel spins gain 86 meV per Cr by a distortion that changes the crystal's symmetry, to which an opposed order led, and the comparison allows for that."]}}